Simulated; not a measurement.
{"formula": "NdPdScTe3", "space_group": "P2_1/m", "property": "Bader charges", "method": {"name": "r²SCAN+rVV10, with Bader's analysis of the density", "program": "our DFT code", "known_error": "In our tests on ten compounds of lanthanides with 4f in the core, our DFT code's charge on the lanthanide was 0.03 to 0.08 e higher than VASP's, and no other element's differed by more."}, "notes": ["Sites are numbered by element in the order of the structure's list, and are given only where an element's atoms differ by 0.05 e or more.", "A Bader charge is not an oxidation state: in a salt it's usually smaller, and in an alloy it also counts how the atoms share the space.", "Our own script averages the atoms' charges, and gives any maximum of the density on a bond between two like atoms of a non-metal or metalloid to those atoms.", "Electrons between the atoms, as in an electride, count as an atom's unless the density has a maximum there.", "The values leave out spin–orbit coupling.", "The remaining notes are on the crystal's structure and ground state.", "Nd is calculated as trivalent, with its 4f electrons held in the core, so their moment and levels are left out. Its PAW file is pslibrary's, regenerated with an added f projector that was set by agreement with VASP.", "The ground state's values with spin–orbit coupling are our DFT code's without it, plus the changes that VASP finds in r²SCAN, since our DFT code can't add it with our PAW files that hold 4f electrons in the core."], "caution": "The crystal's structure or ground state is in some doubt; see the notes after the results.", "values": {"mean_charges_e": {"Nd": 1.68, "Pd": -0.42, "Sc": 1.65, "Te": -0.97}, "charges_of_unlike_sites_e": {"Te1": -0.97, "Te2": -1.18, "Te3": -0.76}, "mean_basin_volumes_Å3": {"Nd": 20.8, "Pd": 20.1, "Sc": 11.6, "Te": 35.5}}, "structure": {"cell": {"a": 7.861, "b": 4.15, "c": 10.002, "beta": 102.96}, "sites": [["Nd", "2e", 0.2108, 0.25, 0.2955], ["Pd", "2e", 0.0854, 0.25, 0.5925], ["Sc", "2e", 0.6855, 0.25, 0.179], ["Te", "2e", 0.0742, 0.25, 0.8587], ["Te", "2e", 0.5857, 0.25, 0.8642], ["Te", "2e", 0.7094, 0.25, 0.464]], "relaxed_in": "r²SCAN+rVV10", "starting_structure": "a calculated one from the Alexandria database"}, "ground_state": {"method": "r²SCAN+rVV10", "program": "our DFT code", "energy_above_hull_meV_per_atom": 0, "magnetic_order_without_4f_moments": "none"}, "notes_on_the_results": {"notes": ["The remaining notes are on the crystal's structure and ground state.", "The ground state's bands, in r²SCAN+rVV10, touch or overlap only slightly, and that functional can close a real gap."]}, "run_times": {"this_property": ["Our DFT code, r²SCAN+rVV10 single point with Bader charges (12 atoms, 280 k-points): 40 s on 16 vCPUs (Intel Xeon)."]}}